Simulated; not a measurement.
{"series": "Rh(MeCp)(chd)* → Rh(cyclo[C(CH2)CHCHCHCH])(chd)* + H* (MeCp is methylcyclopentadienyl, C6H7) (chd is 1,3-cyclohexadiene, C6H8), on the clean faces of conductors", "what_changes": "the face", "about": "These values are gathered from the members' own records, and the series may have further members that aren't given here. A pair of members is compared in the methods that have both. The methods disagree on it if two put it in opposite orders, each by more than any stated margin, and it's otherwise too close to tell if one is within that margin. Signs are counted likewise. A percentage is null where the mean size is within the margin. Agreement between methods doesn't show that they're right.", "quantities": [{"quantity": "the reaction's energy, in eV", "methods_and_checks": ["Plane-wave PAW DFT. rev-vdW-DF2 made the structures and vibrations, from starts that learned potentials proposed, and r²SCAN+rVV10, optB88-vdW and RPBE are single points on those structures. optB88-vdW is close kin to rev-vdW-DF2, so their agreement shows little, and RPBE has no dispersion, so it binds large fragments too weakly. A star marks what is adsorbed. Each fragment is alone in its cell on a clean face, where a film that grows is crowded and rough. Energies are electronic, with no zero-point energy unless they say so. Against 9 binding energies of H, O and small molecules on Ru, Rh and Ir, derived from measurements, the mean absolute error was 0.33 eV (29% of the mean size) in rev-vdW-DF2, 0.49 (43%) in r²SCAN+rVV10, 0.33 (29%) in optB88-vdW and 0.29 (25%) in RPBE. In rev-vdW-DF2, all of them were too strong. RPBE's error is mostly that of NH₃ and two alkanes, which it binds too weakly or not at all. In rev-vdW-DF2, 7 differences between them of over 0.2 eV (0.61 on average) were 25% off, and 100% had the right sign. So rev-vdW-DF2 missed our pass mark (0.2 eV and 25%, with differences under 50% off and 85% right in sign). Trends between faces are barely tested. No measured case had a halogen, a precursor or a large ligand, or was on Mo or a compound. In all 26 whole reactions that were checked against tabulated enthalpies (of metal halides, carbonyls and RuO₄), all four methods put the way from the gaseous precursor to the film too far uphill, by a mean 1.6 to 1.9 eV a molecule (47% to 57% of the mean size). Their spread doesn't show this error, and how it's shared among the steps is unknown."], "members": [{"member": "Rh(100)", "note": "Rh(MeCp)(chd)* is taken as it lands from the gas, with no full bond from its Rh to the slab. A form with one may be much lower, and may be the one in which it lands on another face. Rh(cyclo[C(CH2)CHCHCHCH])(chd)* has a ring that lies on the slab, and holds its Rh by only one carbon, so it's well on the way to splitting.", "rev-vdW-DF2": -3.13, "r²SCAN+rVV10": -3.48, "optB88-vdW": -3.04, "RPBE": -1.87}, {"member": "Rh(111)", "note": "Rh(MeCp)(chd)* is taken as it lands from the gas, with no full bond from its Rh to the slab. A form with one may be much lower, and may be the one in which it lands on another face. Rh(cyclo[C(CH2)CHCHCHCH])(chd)* has a ring that lies on the slab, and holds its Rh by only one carbon, so it's well on the way to splitting.", "rev-vdW-DF2": -2.24, "r²SCAN+rVV10": -2.54, "optB88-vdW": -2.16, "RPBE": -1.04}, {"member": "Rh(211)", "note": "Rh(MeCp)(chd)* has a ring that lies on the slab, and holds its Rh by only one carbon, so it's well on the way to splitting. Rh(cyclo[C(CH2)CHCHCHCH])(chd)* has a ring that lies on the slab, and holds its Rh by only one carbon, so it's well on the way to splitting.", "rev-vdW-DF2": -1.45, "r²SCAN+rVV10": -1.53, "optB88-vdW": -1.38, "RPBE": -1.63}], "agreement": {"margin": 0.05, "all methods but RPBE": {"on_each_member's_sign": {"agree": 3, "disagree": 0}, "on_each_pair's_order": {"agree": 3, "disagree": 0}}, "all methods": {"on_each_member's_sign": {"agree": 3, "disagree": 0}, "on_each_pair's_order": {"agree": 2, "disagree": 1}}, "r²SCAN+rVV10 against rev-vdW-DF2": {"on_each_member's_sign": {"agree": 3, "disagree": 0}, "on_each_pair's_order": {"agree": 3, "disagree": 0}, "mean_difference": -0.243, "mean_absolute_difference_as_percent_of_the_mean_size": 10.7, "mean_absolute_difference_in_changes_between_members_as_percent_of_their_mean_size": 16.1}, "optB88-vdW against rev-vdW-DF2": {"on_each_member's_sign": {"agree": 3, "disagree": 0}, "on_each_pair's_order": {"agree": 3, "disagree": 0}, "mean_difference": 0.08, "mean_absolute_difference_as_percent_of_the_mean_size": 3.5, "mean_absolute_difference_in_changes_between_members_as_percent_of_their_mean_size": 1.2}, "RPBE against rev-vdW-DF2": {"on_each_member's_sign": {"agree": 3, "disagree": 0}, "on_each_pair's_order": {"agree": 2, "disagree": 1}, "mean_difference": 0.76, "mean_absolute_difference_as_percent_of_the_mean_size": 38.7, "mean_absolute_difference_in_changes_between_members_as_percent_of_their_mean_size": 85.7}}}, {"quantity": "the barrier, as the rise from the reactants to the highest of them, the top and the products, in eV", "methods_and_checks": ["Plane-wave PAW DFT. rev-vdW-DF2 made the structures and vibrations, from starts that learned potentials proposed, and r²SCAN+rVV10, optB88-vdW and RPBE are single points on those structures. optB88-vdW is close kin to rev-vdW-DF2, so their agreement shows little, and RPBE has no dispersion, so it binds large fragments too weakly. A star marks what is adsorbed. Each fragment is alone in its cell on a clean face, where a film that grows is crowded and rough. Energies are electronic, with no zero-point energy unless they say so. Against 15 barriers of small molecules on Ru, Rh, Ir and NiAl, derived from measurements (three are those of functionals that match molecular beams, one of them RPBE), the mean absolute error was 0.41 eV (46% of the mean size) in rev-vdW-DF2, 0.50 (55%) in r²SCAN+rVV10, 0.35 (39%) in optB88-vdW and 0.16 (18%) in RPBE. On average rev-vdW-DF2 put the 7 from the gas 0.56 eV (77%) too low, the 5 splittings on the surface 0.29 eV (31%) too low and the 3 recombinations 0.28 eV (22%) too high. In rev-vdW-DF2, 29 differences between them of over 0.2 eV (0.87 on average) were 58% off, and 86% had the right sign. So rev-vdW-DF2 missed our pass mark (0.2 eV and 25%, with differences under 50% off and 85% right in sign). RPBE met it. Trends between faces are barely tested. No measured case had a halogen, a precursor or a large ligand, or was on Mo or a silicide. In all 26 whole reactions that were checked against tabulated enthalpies (of metal halides, carbonyls and RuO₄), all four methods put the way from the gaseous precursor to the film too far uphill, by a mean 1.6 to 1.9 eV a molecule (47% to 57% of the mean size). Their spread doesn't show this error, and how it's shared among the steps is unknown."], "members": [{"member": "Rh(100)", "note": "Rh(MeCp)(chd)* is taken as it lands from the gas, with no full bond from its Rh to the slab. A form with one may be much lower, and may be the one in which it lands on another face. Rh(cyclo[C(CH2)CHCHCHCH])(chd)* has a ring that lies on the slab, and holds its Rh by only one carbon, so it's well on the way to splitting.", "rev-vdW-DF2": 0.34, "r²SCAN+rVV10": 0.31, "optB88-vdW": 0.42, "RPBE": 0.43}, {"member": "Rh(111)", "note": "Rh(MeCp)(chd)* is taken as it lands from the gas, with no full bond from its Rh to the slab. A form with one may be much lower, and may be the one in which it lands on another face. Rh(cyclo[C(CH2)CHCHCHCH])(chd)* has a ring that lies on the slab, and holds its Rh by only one carbon, so it's well on the way to splitting.", "rev-vdW-DF2": 0.35, "r²SCAN+rVV10": 0.31, "optB88-vdW": 0.45, "RPBE": 0.53}, {"member": "Rh(211)", "note": "Rh(MeCp)(chd)* has a ring that lies on the slab, and holds its Rh by only one carbon, so it's well on the way to splitting. Rh(cyclo[C(CH2)CHCHCHCH])(chd)* has a ring that lies on the slab, and holds its Rh by only one carbon, so it's well on the way to splitting.", "rev-vdW-DF2": 0.62, "r²SCAN+rVV10": 0.69, "optB88-vdW": 0.71, "RPBE": 0.48}], "agreement": {"margin": 0.05, "all methods but RPBE": {"on_each_member's_sign": {"agree": 3, "disagree": 0}, "on_each_pair's_order": {"agree": 2, "disagree": 0, "too_close_to_tell": 1}}, "all methods": {"on_each_member's_sign": {"agree": 3, "disagree": 0}, "on_each_pair's_order": {"agree": 0, "disagree": 0, "too_close_to_tell": 3}}, "r²SCAN+rVV10 against rev-vdW-DF2": {"on_each_member's_sign": {"agree": 3, "disagree": 0}, "on_each_pair's_order": {"agree": 2, "disagree": 0, "too_close_to_tell": 1}, "mean_difference": 0.0, "mean_absolute_difference_as_percent_of_the_mean_size": 10.7, "mean_absolute_difference_in_changes_between_members_as_percent_of_their_mean_size": 39.3}, "optB88-vdW against rev-vdW-DF2": {"on_each_member's_sign": {"agree": 3, "disagree": 0}, "on_each_pair's_order": {"agree": 2, "disagree": 0, "too_close_to_tell": 1}, "mean_difference": 0.09, "mean_absolute_difference_as_percent_of_the_mean_size": 20.6, "mean_absolute_difference_in_changes_between_members_as_percent_of_their_mean_size": 7.1}, "RPBE against rev-vdW-DF2": {"on_each_member's_sign": {"agree": 3, "disagree": 0}, "on_each_pair's_order": {"agree": 0, "disagree": 0, "too_close_to_tell": 3}, "mean_difference": 0.0433, "mean_absolute_difference_as_percent_of_the_mean_size": 31.3, "mean_absolute_difference_in_changes_between_members_as_percent_of_their_mean_size": 114.3}}}]}